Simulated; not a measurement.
{"formula": "MgRh2Ga5", "space_group": "Immm", "property": "electric field gradients and quadrupole couplings", "method": {"name": "r²SCAN", "program": "dft", "known_error": "In our tests on 74 crystals, 83 quadrupole couplings of various elements lay typically 10% from the measured ones, and within 25% four times in five, though small ones can be far off."}, "notes": ["The gradients are for atoms at rest. Vzz is the tensor's principal value of largest size. A coupling is the size of eQVzz/h, for the isotope's tabulated quadrupole moment Q (Stone, IAEA, INDC(NDS)-0833, 2021). A site's number counts its element's sites in the structure's order."], "caution": "Some of these results are doubtful; see the notes after them.", "structure": {"cell": {"a": 3.192, "b": 8.192, "c": 9.71}, "sites": [["Mg", "2a", 0, 0, 0], ["Rh", "4j", 0.5, 0, 0.2447], ["Ga", "2d", 0.5, 0, 0.5], ["Ga", "8l", 0, 0.2136, 0.3583]], "relaxed_in": "r²SCAN", "starting_structure": "a calculated one from the Alexandria database"}, "values": {"sites": {"Mg": {"Vzz_1e21_V_per_m2": 2.22, "asymmetry": 0.96, "isotope": "25Mg", "quadrupole_coupling_size_MHz": 10.7, "highest_NQR_line_MHz": 2.85}, "Rh": {"Vzz_1e21_V_per_m2": 7.09, "asymmetry": 0.08}, "Ga1": {"Vzz_1e21_V_per_m2": -12.1, "asymmetry": 0.28, "Vzz_axis": "along c (towards a neighbouring Rh)", "isotope": "69Ga", "quadrupole_coupling_size_MHz": 50.1, "highest_NQR_line_MHz": 25.4}, "Ga2": {"Vzz_1e21_V_per_m2": -7.05, "asymmetry": 0.68, "Vzz_axis": "along b", "isotope": "69Ga", "quadrupole_coupling_size_MHz": 29.1, "highest_NQR_line_MHz": 15.6}}}, "ground_state": {"method": "r²SCAN", "program": "dft", "energy_above_hull_meV_per_atom": 97, "magnetic_order": "none"}, "notes_on_the_results": {"notes": ["By Löwdin's projections, Ga1's p orbital along the axis of Vzz holds 0.81 electrons, and the two across it 0.61 each on average; Ga2's p orbital along the axis of Vzz holds 0.87 electrons, and the two across it 0.68 each on average. These counts move charge from anions to cations, so they compare only between sites with like neighbours, and to about 0.03 electron. In our tests an imbalance of under 0.2 electron followed the gradient poorly.", "At Mg and Rh, a coarser mesh of k-points may change the gradient by up to a quarter, or by 0.04 × 10²¹ V/m² where it is small.", "Where the asymmetry is near 1, Vzz's sign and axis say little."]}, "run_times": {"this_property": ["r²SCAN single point with electric field gradients, 2 runs (8 atoms): 18 s (1,500 k-points) and 24 s (3,024 k-points) on 16 vCPUs (Intel Xeon).", "r²SCAN single point (8 atoms, 768 k-points): 55 s on 4 vCPUs (Intel Xeon).", "Together these used 15 vCPU-minutes."]}}